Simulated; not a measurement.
{"formula": "RbSb2", "space_group": "C2/m", "property": "Bader charges", "method": {"name": "r²SCAN+rVV10, with Bader's analysis of the density", "program": "our DFT code", "known_error": "In our tests on over 100 crystals, our DFT code's and VASP's mean charges of an element differed by 0.01 e in the median, and by about 0.3 e at most, in perchlorates, where our DFT code's match a calculation with all the electrons."}, "notes": ["Sites are numbered by element in the order of the structure's list, and are given only where an element's atoms differ by 0.05 e or more.", "A Bader charge is not an oxidation state: in a salt it's usually smaller, and in an alloy it also counts how the atoms share the space.", "Our own script averages the atoms' charges, and gives any maximum of the density on a bond between two like atoms of a non-metal or metalloid to those atoms.", "The values leave out spin–orbit coupling.", "The remaining notes are on the crystal's structure and ground state.", "Without spin–orbit coupling, a narrow gap in r²SCAN+rVV10 of a compound of Sb, Te, Hg or Tl can be too wide as well as too narrow."], "values": {"mean_charges_e": {"Rb": 0.76, "Sb": -0.38}, "charges_of_unlike_sites_e": {"Sb1": -0.19, "Sb2": -0.58}, "mean_basin_volumes_Å3": {"Rb": 31.2, "Sb": 44.4}}, "structure": {"cell": {"a": 13.911, "b": 4.166, "c": 8.592, "beta": 105.25}, "sites": [["Rb", "4i", 0.1637, 0, 0.1993], ["Sb", "4i", 0.0968, 0, 0.6093], ["Sb", "4i", 0.4331, 0, 0.1847]], "relaxed_in": "r²SCAN+rVV10", "starting_structure": "a calculated one from the Materials Project"}, "ground_state": {"method": "r²SCAN+rVV10", "program": "our DFT code", "energy_above_hull_meV_per_atom": 0, "magnetic_order": "none"}, "run_times": {"this_property": ["Our DFT code, r²SCAN+rVV10 single point with Bader charges (6 atoms, 200 k-points): 21 s on 4 vCPUs (AMD EPYC)."]}}